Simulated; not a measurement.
{"material": "amorphous Ba₀.₇Si₀.₃O₀.₉₅N₀.₂₄ on GaN", "family": "amorphous insulators on GaN and silicon carbide", "design": {"channel": "GaN", "host": "Ba", "guest": "Si", "share": 0.3, "nitrogen": 0.2}, "what": "one periodic stack of amorphous Ba₀.₇Si₀.₃O₀.₉₅N₀.₂₄ and GaN(0001), with two interfaces", "formula": "Ba35Ga120H18N134O53Si15", "method": "Quenched from the melt with the learned potential PET-MAD, and partly relaxed in r²SCAN with the channel's inner planes held. The barriers use this stack's line-up, HSE06 edges for the channel, and dielectric-dependent PBE0 edges for the vibrating glass. The channel is two mirrored halves, whose backs are capped with hydrogen and face each other across a gap.", "check_against_measurements": {"summary": "Barriers for holes were compared with 18 photoemission values from three groups, mostly of simple oxides on GaN. A change of insulator within one group's values was 0.63 eV off, against 1.03 eV for predicting no change, but among the metal oxides alone it was hardly better than predicting no change. Barriers for electrons failed the same check (1.6 eV off, no better than no change), and oxynitrides, the interface's own dipole and the other properties are unchecked.", "properties": {"barrier for holes": {"bar": "missed, with an error in a change of 0.63 eV, where 0.5 was allowed and predicting no change gives 1.03", "least_change_taken_as_resolved": "0.65 eV"}}, "failed": {"barrier for electrons": "an error in a change of 1.63 eV, against a bar of 0.50 and 1.60 for predicting no change"}}, "known_limit": "Against 12 measured cases on GaN and SiC, ten of this method's conduction edges were within about 0.8 eV, as often high as low. MgO's was about 3 eV too low, and that of an oxide of Al and Ti 1.5 eV too high. So a change in the barrier for electrons between insulators was no better than predicting none.", "caveats": ["By our own rule, a cell is partly crystallised if its cations' strongest Bragg peak is over half a perfect crystal's. Glassy ones have 0.15 to 0.4 of it, and some lie between.", "The hybrid's gaps of these glasses can miss those of real films by about 2 eV either way. Silica's is 9.9 eV against a measured 8.9 (Afanas'ev and Stesmans, 2000), and MgO's barriers on GaN are 2.3 eV for holes and 0.1 for electrons, against a measured 1.2 and 2.8 (Supardan and colleagues, 2019)."], "quench_ps": 13.8, "partly_crystallised": false, "strongest_bragg_peak_of_the_cations": 0.218, "barriers_ev": {"electrons": 1.786, "holes": -1.023}, "r2scan_gap_at_one_k_point_ev": 0.095, "largest_force_left_ev_angstrom": 0.099, "structure_from_learned_potential": {"lattice_angstrom": [[9.567, 5.524, 0.0], [-9.567, 5.524, 0.0], [0.0, 0.0, 53.641]], "sites_fractional": [["Ga", 0.9998, 0.5053, 0.5158], ["Ga", 0.1598, 0.8272, 0.5247], ["Ga", 0.9816, 0.9796, 0.5213], ["Ga", 0.1595, 0.3264, 0.5221], ["Ga", 0.3347, 0.6646, 0.5259], ["Ga", 0.3248, 0.1589, 0.524], ["Ga", 0.4845, 0.4838, 0.5226], ["Ga", 0.6834, 0.833, 0.5237], ["Ga", 0.5065, 0.0062, 0.5237], ["Ga", 0.6701, 0.3428, 0.5246], ["Ga", 0.83, 0.6863, 0.5221], ["Ga", 0.8288, 0.1696, 0.5227], ["N", 0.1721, 0.6683, 0.5112], ["N", 0.332, 0.9947, 0.5132], ["N", 0.1558, 0.1558, 0.5115], ["N", 0.325, 0.4959, 0.5113], ["N", 0.5074, 0.8346, 0.5142], ["N", 0.4945, 0.324, 0.5115], ["N", 0.6498, 0.6529, 0.5104], ["N", 0.8313, 0.0074, 0.5098], ["N", 0.6671, 0.1747, 0.5111], ["N", 0.8353, 0.5132, 0.5113], ["N", 0.0046, 0.8318, 0.5086], ["N", 0.9963, 0.3345, 0.5114], ["Ga", 0.1702, 0.6697, 0.4742], ["Ga", 0.3331, 0.9995, 0.4755], ["Ga", 0.1656, 0.1646, 0.4748], ["Ga", 0.3329, 0.5005, 0.4748], ["Ga", 0.5015, 0.8335, 0.4759], ["Ga", 0.4993, 0.332, 0.4749], ["Ga", 0.6638, 0.6646, 0.4743], ["Ga", 0.8329, 0.0008, 0.4739], ["Ga", 0.6664, 0.1677, 0.4747], ["Ga", 0.8312, 0.5015, 0.4741], ["Ga", 0.0013, 0.8331, 0.4734], ["Ga", 0.9996, 0.3315, 0.4738], ["N", 0.0, 0.5, 0.4627], ["N", 0.1667, 0.8333, 0.4627], ["N", 0.0, 0.0, 0.4627], ["N", 0.1667, 0.3333, 0.4627], ["N", 0.3333, 0.6667, 0.4627], ["N", 0.3333, 0.1667, 0.4627], ["N", 0.5, 0.5, 0.4627], ["N", 0.6667, 0.8333, 0.4627], ["N", 0.5, 0.0, 0.4627], ["N", 0.6667, 0.3333, 0.4627], ["N", 0.8333, 0.6667, 0.4627], ["N", 0.8333, 0.1667, 0.4627], ["Ga", 0.0, 0.5, 0.4262], ["Ga", 0.1667, 0.8333, 0.4262], ["Ga", 0.0, 0.0, 0.4262], ["Ga", 0.1667, 0.3333, 0.4262], ["Ga", 0.3333, 0.6667, 0.4262], ["Ga", 0.3333, 0.1667, 0.4262], ["Ga", 0.5, 0.5, 0.4262], ["Ga", 0.6667, 0.8333, 0.4262], ["Ga", 0.5, 0.0, 0.4262], ["Ga", 0.6667, 0.3333, 0.4262], ["Ga", 0.8333, 0.6667, 0.4262], ["Ga", 0.8333, 0.1667, 0.4262], ["N", 0.1667, 0.6667, 0.4143], ["N", 0.3333, 1.0, 0.4143], ["N", 0.1667, 0.1667, 0.4143], ["N", 0.3333, 0.5, 0.4143], ["N", 0.5, 0.8333, 0.4143], ["N", 0.5, 0.3333, 0.4143], ["N", 0.6667, 0.6667, 0.4143], ["N", 0.8333, 1.0, 0.4143], ["N", 0.6667, 0.1667, 0.4143], ["N", 0.8333, 0.5, 0.4143], ["N", 0.0, 0.8333, 0.4143], ["N", 1.0, 0.3333, 0.4143], ["Ga", 0.1667, 0.6667, 0.3778], ["Ga", 0.3333, 1.0, 0.3778], ["Ga", 0.1667, 0.1667, 0.3778], ["Ga", 0.3333, 0.5, 0.3778], ["Ga", 0.5, 0.8333, 0.3778], ["Ga", 0.5, 0.3333, 0.3778], ["Ga", 0.6667, 0.6667, 0.3778], ["Ga", 0.8333, 1.0, 0.3778], ["Ga", 0.6667, 0.1667, 0.3778], ["Ga", 0.8333, 0.5, 0.3778], ["Ga", 0.0, 0.8333, 0.3778], ["Ga", 1.0, 0.3333, 0.3778], ["N", 0.0, 0.5, 0.3659], ["N", 0.1667, 0.8333, 0.3659], ["N", 0.0, 0.0, 0.3659], ["N", 0.1667, 0.3333, 0.3659], ["N", 0.3333, 0.6667, 0.3659], ["N", 0.3333, 0.1667, 0.3659], ["N", 0.5, 0.5, 0.3659], ["N", 0.6667, 0.8333, 0.3659], ["N", 0.5, 0.0, 0.3659], ["N", 0.6667, 0.3333, 0.3659], ["N", 0.8333, 0.6667, 0.3659], ["N", 0.8333, 0.1667, 0.3659], ["Ga", 0.0, 0.5, 0.3294], ["Ga", 0.1667, 0.8333, 0.3294], ["Ga", 0.0, 0.0, 0.3294], ["Ga", 0.1667, 0.3333, 0.3294], ["Ga", 0.3333, 0.6667, 0.3294], ["Ga", 0.3333, 0.1667, 0.3294], ["Ga", 0.5, 0.5, 0.3294], ["Ga", 0.6667, 0.8333, 0.3294], ["Ga", 0.5, 0.0, 0.3294], ["Ga", 0.6667, 0.3333, 0.3294], ["Ga", 0.8333, 0.6667, 0.3294], ["Ga", 0.8333, 0.1667, 0.3294], ["N", 0.1667, 0.6667, 0.3175], ["N", 0.3333, 1.0, 0.3175], ["N", 0.1667, 0.1667, 0.3175], ["N", 0.3333, 0.5, 0.3175], ["N", 0.5, 0.8333, 0.3175], ["N", 0.5, 0.3333, 0.3175], ["N", 0.6667, 0.6667, 0.3175], ["N", 0.8333, 1.0, 0.3175], ["N", 0.6667, 0.1667, 0.3175], ["N", 0.8333, 0.5, 0.3175], ["N", 0.0, 0.8333, 0.3175], ["N", 1.0, 0.3333, 0.3175], ["H", 0.3333, 1.0, 0.2984], ["H", 0.1667, 0.1667, 0.2984], ["H", 0.3333, 0.5, 0.2984], ["H", 0.5, 0.8333, 0.2984], ["H", 0.6667, 0.6667, 0.2984], ["H", 0.6667, 0.1667, 0.2984], ["H", 0.8333, 0.5, 0.2984], ["H", 0.0, 0.8333, 0.2984], ["H", 1.0, 0.3333, 0.2984], ["Ga", 0.9996, 0.4984, 0.9996], ["Ga", 0.1658, 0.8314, 0.9998], ["Ga", 0.999, 0.0002, 0.0018], ["Ga", 0.1654, 0.3323, 0.0069], ["Ga", 0.3294, 0.6646, 0.9962], ["Ga", 0.3346, 0.1674, 0.9971], ["Ga", 0.4979, 0.4976, 0.0004], ["Ga", 0.6635, 0.8313, 0.9991], ["Ga", 0.5, 0.9994, 0.008], ["Ga", 0.6663, 0.3311, 0.9949], ["Ga", 0.8319, 0.6641, 0.0069], ["Ga", 0.8328, 0.1655, 0.9977], ["N", 0.1663, 0.6657, 0.0109], ["N", 0.3308, 0.9985, 0.0124], ["N", 0.168, 0.1659, 0.0128], ["N", 0.3327, 0.501, 0.0124], ["N", 0.4974, 0.8293, 0.0121], ["N", 0.5016, 0.3315, 0.0103], ["N", 0.6652, 0.6666, 0.0124], ["N", 0.8297, 0.9974, 0.0113], ["N", 0.6675, 0.1682, 0.012], ["N", 0.8309, 0.496, 0.0118], ["N", 0.9999, 0.832, 0.013], ["N", 0.998, 0.3322, 0.0127], ["Ga", 0.1673, 0.6665, 0.0476], ["Ga", 0.3312, 0.0002, 0.0491], ["Ga", 0.1678, 0.1658, 0.0492], ["Ga", 0.3347, 0.502, 0.0489], ["Ga", 0.4994, 0.8304, 0.0489], ["Ga", 0.5008, 0.3323, 0.0471], ["Ga", 0.6651, 0.6669, 0.0492], ["Ga", 0.8322, 0.0001, 0.0479], ["Ga", 0.6693, 0.1697, 0.0486], ["Ga", 0.8325, 0.497, 0.0486], ["Ga", 0.0015, 0.8342, 0.0495], ["Ga", 0.9982, 0.333, 0.0491], ["N", 0.0, 0.5, 0.0603], ["N", 0.1667, 0.8333, 0.0603], ["N", 0.0, 0.0, 0.0603], ["N", 0.1667, 0.3333, 0.0603], ["N", 0.3333, 0.6667, 0.0603], ["N", 0.3333, 0.1667, 0.0603], ["N", 0.5, 0.5, 0.0603], ["N", 0.6667, 0.8333, 0.0603], ["N", 0.5, 0.0, 0.0603], ["N", 0.6667, 0.3333, 0.0603], ["N", 0.8333, 0.6667, 0.0603], ["N", 0.8333, 0.1667, 0.0603], ["Ga", 0.0, 0.5, 0.0968], ["Ga", 0.1667, 0.8333, 0.0968], ["Ga", 0.0, 0.0, 0.0968], ["Ga", 0.1667, 0.3333, 0.0968], ["Ga", 0.3333, 0.6667, 0.0968], ["Ga", 0.3333, 0.1667, 0.0968], ["Ga", 0.5, 0.5, 0.0968], ["Ga", 0.6667, 0.8333, 0.0968], ["Ga", 0.5, 0.0, 0.0968], ["Ga", 0.6667, 0.3333, 0.0968], ["Ga", 0.8333, 0.6667, 0.0968], ["Ga", 0.8333, 0.1667, 0.0968], ["N", 0.1667, 0.6667, 0.1088], ["N", 0.3333, 1.0, 0.1088], ["N", 0.1667, 0.1667, 0.1088], ["N", 0.3333, 0.5, 0.1088], ["N", 0.5, 0.8333, 0.1088], ["N", 0.5, 0.3333, 0.1088], ["N", 0.6667, 0.6667, 0.1088], ["N", 0.8333, 1.0, 0.1088], ["N", 0.6667, 0.1667, 0.1088], ["N", 0.8333, 0.5, 0.1088], ["N", 0.0, 0.8333, 0.1088], ["N", 1.0, 0.3333, 0.1088], ["Ga", 0.1667, 0.6667, 0.1453], ["Ga", 0.3333, 1.0, 0.1453], ["Ga", 0.1667, 0.1667, 0.1453], ["Ga", 0.3333, 0.5, 0.1453], ["Ga", 0.5, 0.8333, 0.1453], ["Ga", 0.5, 0.3333, 0.1453], ["Ga", 0.6667, 0.6667, 0.1453], ["Ga", 0.8333, 1.0, 0.1453], ["Ga", 0.6667, 0.1667, 0.1453], ["Ga", 0.8333, 0.5, 0.1453], ["Ga", 0.0, 0.8333, 0.1453], ["Ga", 1.0, 0.3333, 0.1453], ["N", 0.0, 0.5, 0.1572], ["N", 0.1667, 0.8333, 0.1572], ["N", 0.0, 0.0, 0.1572], ["N", 0.1667, 0.3333, 0.1572], ["N", 0.3333, 0.6667, 0.1572], ["N", 0.3333, 0.1667, 0.1572], ["N", 0.5, 0.5, 0.1572], ["N", 0.6667, 0.8333, 0.1572], ["N", 0.5, 0.0, 0.1572], ["N", 0.6667, 0.3333, 0.1572], ["N", 0.8333, 0.6667, 0.1572], ["N", 0.8333, 0.1667, 0.1572], ["Ga", 0.0, 0.5, 0.1937], ["Ga", 0.1667, 0.8333, 0.1937], ["Ga", 0.0, 0.0, 0.1937], ["Ga", 0.1667, 0.3333, 0.1937], ["Ga", 0.3333, 0.6667, 0.1937], ["Ga", 0.3333, 0.1667, 0.1937], ["Ga", 0.5, 0.5, 0.1937], ["Ga", 0.6667, 0.8333, 0.1937], ["Ga", 0.5, 0.0, 0.1937], ["Ga", 0.6667, 0.3333, 0.1937], ["Ga", 0.8333, 0.6667, 0.1937], ["Ga", 0.8333, 0.1667, 0.1937], ["N", 0.1667, 0.6667, 0.2056], ["N", 0.3333, 1.0, 0.2056], ["N", 0.1667, 0.1667, 0.2056], ["N", 0.3333, 0.5, 0.2056], ["N", 0.5, 0.8333, 0.2056], ["N", 0.5, 0.3333, 0.2056], ["N", 0.6667, 0.6667, 0.2056], ["N", 0.8333, 1.0, 0.2056], ["N", 0.6667, 0.1667, 0.2056], ["N", 0.8333, 0.5, 0.2056], ["N", 0.0, 0.8333, 0.2056], ["N", 1.0, 0.3333, 0.2056], ["H", 0.3333, 1.0, 0.2246], ["H", 0.1667, 0.1667, 0.2246], ["H", 0.3333, 0.5, 0.2246], ["H", 0.5, 0.8333, 0.2246], ["H", 0.6667, 0.6667, 0.2246], ["H", 0.6667, 0.1667, 0.2246], ["H", 0.8333, 0.5, 0.2246], ["H", 0.0, 0.8333, 0.2246], ["H", 1.0, 0.3333, 0.2246], ["O", 0.9331, 0.4492, 0.8077], ["Ba", 0.4271, 0.4946, 0.6386], ["Ba", 0.1382, 0.2342, 0.8553], ["Si", 0.7395, 0.4928, 0.8742], ["Ba", 0.8529, 0.0579, 0.6844], ["O", 0.6706, 0.9426, 0.5831], ["O", 0.092, 0.6155, 0.8463], ["O", 0.9263, 0.6788, 0.8214], ["Si", 0.9416, 0.5484, 0.8305], ["O", 0.9948, 0.0861, 0.7641], ["O", 0.4346, 0.4381, 0.557], ["Ba", 0.158, 0.4815, 0.5936], ["Si", 0.7056, 0.9785, 0.8332], ["O", 0.6394, 0.3413, 0.8868], ["Ba", 0.1382, 0.124, 0.6385], ["Ba", 0.5022, 0.0368, 0.9416], ["Ba", 0.5426, 0.2988, 0.5908], ["N", 0.2774, 0.3061, 0.6006], ["O", 0.8235, 0.1705, 0.5579], ["Ba", 0.0378, 0.287, 0.7917], ["O", 0.6626, 0.5744, 0.8642], ["O", 0.501, 0.6326, 0.9246], ["O", 0.8678, 0.6075, 0.8911], ["O", 0.9838, 0.4804, 0.9658], ["N", 0.3875, 0.6905, 0.6238], ["Ba", 0.8904, 0.6103, 0.5784], ["O", 0.2871, 0.4946, 0.6878], ["O", 0.6401, 0.8052, 0.9647], ["O", 0.9227, 0.5256, 0.7399], ["O", 0.2643, 0.3911, 0.75], ["N", 0.8438, 0.1844, 0.9637], ["Si", 0.1407, 0.3561, 0.681], ["O", 0.2329, 0.7523, 0.7035], ["Ba", 0.8595, 0.6909, 0.6402], ["O", 0.2251, 0.6698, 0.8923], ["N", 0.3473, 0.1723, 0.7164], ["O", 0.8833, 0.819, 0.7508], ["O", 0.6488, 0.0139, 0.91], ["Si", 0.8464, 0.3328, 0.9531], ["Si", 0.1964, 0.1033, 0.7008], ["Ba", 0.0379, 0.6652, 0.9252], ["O", 0.3926, 0.13, 0.8052], ["Ba", 0.9428, 0.0363, 0.5809], ["Ba", 0.1798, 0.4416, 0.9256], ["Ba", 0.2489, 0.1305, 0.7628], ["N", 0.831, 0.8274, 0.5474], ["N", 0.3246, 0.3468, 0.7962], ["O", 0.796, 0.9758, 0.7285], ["Ba", 0.1621, 0.5469, 0.7314], ["O", 0.5901, 0.3948, 0.8088], ["N", 0.3129, 0.1385, 0.9631], ["Si", 0.2044, 0.0877, 0.9053], ["Ba", 0.5176, 0.7852, 0.8867], ["O", 0.7093, 0.3942, 0.5569], ["O", 0.0931, 0.4137, 0.8754], ["Ba", 0.565, 0.6741, 0.5808], ["N", 0.6593, 0.5505, 0.6127], ["N", 0.5443, 0.5545, 0.7623], ["O", 0.5027, 0.5261, 0.9669], ["Si", 0.4949, 0.6606, 0.954], ["Ba", 0.9921, 0.7366, 0.7092], ["Si", 0.3771, 0.4758, 0.7729], ["Ba", 0.8069, 0.2323, 0.8816], ["Ba", 0.455, 0.4417, 0.716], ["N", 0.6904, 0.3276, 0.9604], ["O", 0.6965, 0.8485, 0.85], ["O", 0.5945, 0.0252, 0.8469], ["O", 0.3281, 0.6613, 0.56], ["O", 0.8922, 0.9679, 0.6308], ["N", 0.8678, 0.1225, 0.8307], ["Si", 0.6796, 0.0886, 0.5746], ["Ba", 0.1922, 0.6445, 0.6566], ["O", 0.3639, 0.1194, 0.909], ["O", 0.1638, 0.2193, 0.6859], ["O", 0.2992, 0.166, 0.5587], ["O", 0.1052, 0.3493, 0.6512], ["O", 0.5368, 0.0501, 0.5585], ["Si", 0.9287, 0.9763, 0.7415], ["Ba", 0.4294, 0.1174, 0.8639], ["O", 0.902, 0.3637, 0.9242], ["O", 0.3816, 0.2901, 0.8417], ["O", 0.0147, 0.5818, 0.6174], ["O", 0.121, 0.7934, 0.5579], ["Ba", 0.5197, 0.3762, 0.9296], ["N", 0.826, 0.5305, 0.6782], ["Ba", 0.8033, 0.5841, 0.7749], ["O", 0.0098, 0.3363, 0.6976], ["Ba", 0.9087, 0.8161, 0.8581], ["O", 0.3237, 0.6147, 0.8508], ["O", 0.6835, 0.1677, 0.6006], ["O", 0.0555, 0.0195, 0.7199], ["Ba", 0.6339, 0.9357, 0.6313], ["O", 0.1728, 0.9928, 0.6786], ["Ba", 0.8433, 0.001, 0.9352], ["Ba", 0.7708, 0.3417, 0.7086], ["Si", 0.1814, 0.5759, 0.8669], ["O", 0.0175, 0.9928, 0.9683], ["Si", 0.4209, 0.288, 0.812], ["Ba", 0.3341, 0.7704, 0.8139], ["O", 0.184, 0.2225, 0.909], ["N", 0.3475, 0.6626, 0.9621], ["O", 0.1512, 0.3019, 0.5567], ["O", 0.6123, 0.9004, 0.8071], ["Ba", 0.5349, 0.5896, 0.8284], ["Ba", 0.6792, 0.2234, 0.8107], ["Ba", 0.6201, 0.8115, 0.7626], ["Si", 0.2897, 0.303, 0.5694], ["Ba", 0.3246, 0.8529, 0.5843], ["O", 0.11, 0.9651, 0.9267], ["Ba", 0.8177, 0.3397, 0.6426], ["Ba", 0.4155, 0.996, 0.6927], ["N", 0.6698, 0.1105, 0.671], ["Si", 0.1585, 0.9977, 0.9566], ["O", 0.3395, 0.5994, 0.7833], ["O", 0.1458, 0.0207, 0.8778], ["O", 0.1517, 0.8493, 0.9656], ["O", 0.8148, 0.4482, 0.8506]]}, "structure_after_r2scan": {"lattice_angstrom": [[9.567, 5.524, 0.0], [-9.567, 5.524, 0.0], [0.0, 0.0, 53.641]], "sites_fractional": [["Ga", 0.0005, 0.5059, 0.5166], ["Ga", 0.1616, 0.8289, 0.5249], ["Ga", 0.9817, 0.9789, 0.5217], ["Ga", 0.1611, 0.3276, 0.5229], ["Ga", 0.3349, 0.6641, 0.5259], ["Ga", 0.3262, 0.1603, 0.5242], ["Ga", 0.4864, 0.4854, 0.5226], ["Ga", 0.6848, 0.8338, 0.5239], ["Ga", 0.5071, 0.007, 0.5238], ["Ga", 0.6697, 0.3423, 0.5245], ["Ga", 0.8312, 0.6863, 0.5226], ["Ga", 0.8293, 0.1698, 0.5224], ["N", 0.1726, 0.6687, 0.5112], ["N", 0.3334, 0.9964, 0.5129], ["N", 0.1562, 0.1564, 0.5118], ["N", 0.3257, 0.4956, 0.5111], ["N", 0.5081, 0.8354, 0.514], ["N", 0.495, 0.3248, 0.5112], ["N", 0.6513, 0.6536, 0.5103], ["N", 0.8322, 0.0079, 0.5095], ["N", 0.6677, 0.175, 0.5108], ["N", 0.8358, 0.513, 0.5111], ["N", 0.0056, 0.8316, 0.5086], ["N", 0.998, 0.3353, 0.5114], ["Ga", 0.17, 0.6696, 0.4746], ["Ga", 0.3332, 0.9997, 0.4758], ["Ga", 0.1653, 0.1645, 0.4752], ["Ga", 0.3328, 0.5004, 0.475], ["Ga", 0.5018, 0.8337, 0.4763], ["Ga", 0.4993, 0.332, 0.4751], ["Ga", 0.664, 0.6646, 0.4745], ["Ga", 0.833, 0.0008, 0.474], ["Ga", 0.6663, 0.1678, 0.4749], ["Ga", 0.8316, 0.5019, 0.4744], ["Ga", 0.0013, 0.8331, 0.4736], ["Ga", 0.0, 0.3319, 0.4742], ["N", 0.0, 0.5, 0.4627], ["N", 0.1667, 0.8333, 0.4627], ["N", 0.0, 0.0, 0.4627], ["N", 0.1667, 0.3333, 0.4627], ["N", 0.3333, 0.6667, 0.4627], ["N", 0.3333, 0.1667, 0.4627], ["N", 0.5, 0.5, 0.4627], ["N", 0.6667, 0.8333, 0.4627], ["N", 0.5, 0.0, 0.4627], ["N", 0.6667, 0.3333, 0.4627], ["N", 0.8333, 0.6667, 0.4627], ["N", 0.8333, 0.1667, 0.4627], ["Ga", 0.0, 0.5, 0.4262], ["Ga", 0.1667, 0.8333, 0.4262], ["Ga", 0.0, 0.0, 0.4262], ["Ga", 0.1667, 0.3333, 0.4262], ["Ga", 0.3333, 0.6667, 0.4262], ["Ga", 0.3333, 0.1667, 0.4262], ["Ga", 0.5, 0.5, 0.4262], ["Ga", 0.6667, 0.8333, 0.4262], ["Ga", 0.5, 0.0, 0.4262], ["Ga", 0.6667, 0.3333, 0.4262], ["Ga", 0.8333, 0.6667, 0.4262], ["Ga", 0.8333, 0.1667, 0.4262], ["N", 0.1667, 0.6667, 0.4143], ["N", 0.3333, 1.0, 0.4143], ["N", 0.1667, 0.1667, 0.4143], ["N", 0.3333, 0.5, 0.4143], ["N", 0.5, 0.8333, 0.4143], ["N", 0.5, 0.3333, 0.4143], ["N", 0.6667, 0.6667, 0.4143], ["N", 0.8333, 1.0, 0.4143], ["N", 0.6667, 0.1667, 0.4143], ["N", 0.8333, 0.5, 0.4143], ["N", 0.0, 0.8333, 0.4143], ["N", 1.0, 0.3333, 0.4143], ["Ga", 0.1667, 0.6667, 0.3778], ["Ga", 0.3333, 1.0, 0.3778], ["Ga", 0.1667, 0.1667, 0.3778], ["Ga", 0.3333, 0.5, 0.3778], ["Ga", 0.5, 0.8333, 0.3778], ["Ga", 0.5, 0.3333, 0.3778], ["Ga", 0.6667, 0.6667, 0.3778], ["Ga", 0.8333, 1.0, 0.3778], ["Ga", 0.6667, 0.1667, 0.3778], ["Ga", 0.8333, 0.5, 0.3778], ["Ga", 0.0, 0.8333, 0.3778], ["Ga", 1.0, 0.3333, 0.3778], ["N", 0.0, 0.5, 0.3659], ["N", 0.1667, 0.8333, 0.3659], ["N", 0.0, 0.0, 0.3659], ["N", 0.1667, 0.3333, 0.3659], ["N", 0.3333, 0.6667, 0.3659], ["N", 0.3333, 0.1667, 0.3659], ["N", 0.5, 0.5, 0.3659], ["N", 0.6667, 0.8333, 0.3659], ["N", 0.5, 0.0, 0.3659], ["N", 0.6667, 0.3333, 0.3659], ["N", 0.8333, 0.6667, 0.3659], ["N", 0.8333, 0.1667, 0.3659], ["Ga", 0.0, 0.5, 0.3294], ["Ga", 0.1667, 0.8333, 0.3294], ["Ga", 0.0, 0.0, 0.3294], ["Ga", 0.1667, 0.3333, 0.3294], ["Ga", 0.3333, 0.6667, 0.3294], ["Ga", 0.3333, 0.1667, 0.3294], ["Ga", 0.5, 0.5, 0.3294], ["Ga", 0.6667, 0.8333, 0.3294], ["Ga", 0.5, 0.0, 0.3294], ["Ga", 0.6667, 0.3333, 0.3294], ["Ga", 0.8333, 0.6667, 0.3294], ["Ga", 0.8333, 0.1667, 0.3294], ["N", 0.1667, 0.6667, 0.3175], ["N", 0.3333, 1.0, 0.3175], ["N", 0.1667, 0.1667, 0.3175], ["N", 0.3333, 0.5, 0.3175], ["N", 0.5, 0.8333, 0.3175], ["N", 0.5, 0.3333, 0.3175], ["N", 0.6667, 0.6667, 0.3175], ["N", 0.8333, 1.0, 0.3175], ["N", 0.6667, 0.1667, 0.3175], ["N", 0.8333, 0.5, 0.3175], ["N", 0.0, 0.8333, 0.3175], ["N", 1.0, 0.3333, 0.3175], ["H", 0.3333, 1.0, 0.2984], ["H", 0.1667, 0.1667, 0.2984], ["H", 0.3333, 0.5, 0.2984], ["H", 0.5, 0.8333, 0.2984], ["H", 0.6667, 0.6667, 0.2984], ["H", 0.6667, 0.1667, 0.2984], ["H", 0.8333, 0.5, 0.2984], ["H", 0.0, 0.8333, 0.2984], ["H", 1.0, 0.3333, 0.2984], ["Ga", 0.0029, 0.5016, 0.9997], ["Ga", 0.1685, 0.8341, 0.9993], ["Ga", 0.0017, 0.0019, 0.0013], ["Ga", 0.1666, 0.3336, 0.0061], ["Ga", 0.3325, 0.6669, 0.9957], ["Ga", 0.3379, 0.1709, 0.9969], ["Ga", 0.5004, 0.4998, 0.0001], ["Ga", 0.6668, 0.8338, 0.999], ["Ga", 0.5015, 0.0006, 0.0077], ["Ga", 0.6706, 0.3341, 0.9944], ["Ga", 0.8338, 0.6658, 0.0064], ["Ga", 0.8364, 0.1685, 0.9974], ["N", 0.1698, 0.669, 0.0109], ["N", 0.333, 0.0007, 0.0123], ["N", 0.1697, 0.1678, 0.0127], ["N", 0.3345, 0.5019, 0.0121], ["N", 0.5005, 0.8313, 0.012], ["N", 0.5053, 0.3345, 0.0103], ["N", 0.6676, 0.6688, 0.0124], ["N", 0.8329, 0.9997, 0.0112], ["N", 0.6696, 0.1696, 0.0117], ["N", 0.8337, 0.4985, 0.0118], ["N", 0.002, 0.8336, 0.0127], ["N", 0.0003, 0.3349, 0.0129], ["Ga", 0.1678, 0.667, 0.0474], ["Ga", 0.3314, 0.0004, 0.0488], ["Ga", 0.1679, 0.1662, 0.0489], ["Ga", 0.3347, 0.5019, 0.0486], ["Ga", 0.4996, 0.8307, 0.0486], ["Ga", 0.5013, 0.3328, 0.0469], ["Ga", 0.6654, 0.6671, 0.049], ["Ga", 0.8326, 0.0004, 0.0477], ["Ga", 0.6696, 0.1699, 0.0482], ["Ga", 0.8327, 0.4973, 0.0484], ["Ga", 0.0016, 0.8343, 0.0492], ["Ga", 0.9987, 0.3333, 0.0489], ["N", 0.0, 0.5, 0.0603], ["N", 0.1667, 0.8333, 0.0603], ["N", 0.0, 0.0, 0.0603], ["N", 0.1667, 0.3333, 0.0603], ["N", 0.3333, 0.6667, 0.0603], ["N", 0.3333, 0.1667, 0.0603], ["N", 0.5, 0.5, 0.0603], ["N", 0.6667, 0.8333, 0.0603], ["N", 0.5, 0.0, 0.0603], ["N", 0.6667, 0.3333, 0.0603], ["N", 0.8333, 0.6667, 0.0603], ["N", 0.8333, 0.1667, 0.0603], ["Ga", 0.0, 0.5, 0.0968], ["Ga", 0.1667, 0.8333, 0.0968], ["Ga", 0.0, 0.0, 0.0968], ["Ga", 0.1667, 0.3333, 0.0968], ["Ga", 0.3333, 0.6667, 0.0968], ["Ga", 0.3333, 0.1667, 0.0968], ["Ga", 0.5, 0.5, 0.0968], ["Ga", 0.6667, 0.8333, 0.0968], ["Ga", 0.5, 0.0, 0.0968], ["Ga", 0.6667, 0.3333, 0.0968], ["Ga", 0.8333, 0.6667, 0.0968], ["Ga", 0.8333, 0.1667, 0.0968], ["N", 0.1667, 0.6667, 0.1088], ["N", 0.3333, 1.0, 0.1088], ["N", 0.1667, 0.1667, 0.1088], ["N", 0.3333, 0.5, 0.1088], ["N", 0.5, 0.8333, 0.1088], ["N", 0.5, 0.3333, 0.1088], ["N", 0.6667, 0.6667, 0.1088], ["N", 0.8333, 1.0, 0.1088], ["N", 0.6667, 0.1667, 0.1088], ["N", 0.8333, 0.5, 0.1088], ["N", 0.0, 0.8333, 0.1088], ["N", 1.0, 0.3333, 0.1088], ["Ga", 0.1667, 0.6667, 0.1453], ["Ga", 0.3333, 1.0, 0.1453], ["Ga", 0.1667, 0.1667, 0.1453], ["Ga", 0.3333, 0.5, 0.1453], ["Ga", 0.5, 0.8333, 0.1453], ["Ga", 0.5, 0.3333, 0.1453], ["Ga", 0.6667, 0.6667, 0.1453], ["Ga", 0.8333, 1.0, 0.1453], ["Ga", 0.6667, 0.1667, 0.1453], ["Ga", 0.8333, 0.5, 0.1453], ["Ga", 0.0, 0.8333, 0.1453], ["Ga", 1.0, 0.3333, 0.1453], ["N", 0.0, 0.5, 0.1572], ["N", 0.1667, 0.8333, 0.1572], ["N", 0.0, 0.0, 0.1572], ["N", 0.1667, 0.3333, 0.1572], ["N", 0.3333, 0.6667, 0.1572], ["N", 0.3333, 0.1667, 0.1572], ["N", 0.5, 0.5, 0.1572], ["N", 0.6667, 0.8333, 0.1572], ["N", 0.5, 0.0, 0.1572], ["N", 0.6667, 0.3333, 0.1572], ["N", 0.8333, 0.6667, 0.1572], ["N", 0.8333, 0.1667, 0.1572], ["Ga", 0.0, 0.5, 0.1937], ["Ga", 0.1667, 0.8333, 0.1937], ["Ga", 0.0, 0.0, 0.1937], ["Ga", 0.1667, 0.3333, 0.1937], ["Ga", 0.3333, 0.6667, 0.1937], ["Ga", 0.3333, 0.1667, 0.1937], ["Ga", 0.5, 0.5, 0.1937], ["Ga", 0.6667, 0.8333, 0.1937], ["Ga", 0.5, 0.0, 0.1937], ["Ga", 0.6667, 0.3333, 0.1937], ["Ga", 0.8333, 0.6667, 0.1937], ["Ga", 0.8333, 0.1667, 0.1937], ["N", 0.1667, 0.6667, 0.2056], ["N", 0.3333, 1.0, 0.2056], ["N", 0.1667, 0.1667, 0.2056], ["N", 0.3333, 0.5, 0.2056], ["N", 0.5, 0.8333, 0.2056], ["N", 0.5, 0.3333, 0.2056], ["N", 0.6667, 0.6667, 0.2056], ["N", 0.8333, 1.0, 0.2056], ["N", 0.6667, 0.1667, 0.2056], ["N", 0.8333, 0.5, 0.2056], ["N", 0.0, 0.8333, 0.2056], ["N", 1.0, 0.3333, 0.2056], ["H", 0.3333, 1.0, 0.2246], ["H", 0.1667, 0.1667, 0.2246], ["H", 0.3333, 0.5, 0.2246], ["H", 0.5, 0.8333, 0.2246], ["H", 0.6667, 0.6667, 0.2246], ["H", 0.6667, 0.1667, 0.2246], ["H", 0.8333, 0.5, 0.2246], ["H", 0.0, 0.8333, 0.2246], ["H", 1.0, 0.3333, 0.2246], ["O", 0.9528, 0.4635, 0.8087], ["Ba", 0.4518, 0.5018, 0.6398], ["Ba", 0.1674, 0.253, 0.8561], ["Si", 0.7621, 0.5145, 0.875], ["Ba", 0.856, 0.0788, 0.6866], ["O", 0.6703, 0.9422, 0.5823], ["O", 0.1146, 0.6318, 0.8466], ["O", 0.9488, 0.6965, 0.8217], ["Si", 0.9629, 0.5658, 0.8312], ["O", 0.0205, 0.1114, 0.7649], ["O", 0.4403, 0.4427, 0.5565], ["Ba", 0.1705, 0.482, 0.5985], ["Si", 0.7315, 1.0, 0.8334], ["O", 0.6607, 0.3631, 0.8877], ["Ba", 0.1479, 0.1363, 0.6381], ["Ba", 0.5213, 0.049, 0.9414], ["Ba", 0.548, 0.3005, 0.5918], ["N", 0.2966, 0.3166, 0.6008], ["O", 0.8238, 0.1687, 0.557], ["Ba", 0.0654, 0.3026, 0.7948], ["O", 0.6841, 0.5949, 0.865], ["O", 0.5105, 0.6391, 0.9245], ["O", 0.8907, 0.6304, 0.8917], ["O", 0.9929, 0.4883, 0.966], ["N", 0.406, 0.6922, 0.6227], ["Ba", 0.8973, 0.6057, 0.5798], ["O", 0.2958, 0.5078, 0.6864], ["O", 0.6486, 0.8114, 0.9645], ["O", 0.9369, 0.5449, 0.7392], ["O", 0.2845, 0.4203, 0.7506], ["N", 0.8552, 0.1917, 0.9635], ["Si", 0.1489, 0.3733, 0.6784], ["O", 0.2393, 0.7678, 0.7024], ["Ba", 0.8765, 0.7114, 0.641], ["O", 0.2473, 0.6855, 0.8924], ["N", 0.3597, 0.2015, 0.7133], ["O", 0.9011, 0.8425, 0.751], ["O", 0.6656, 0.0241, 0.9098], ["Si", 0.858, 0.3409, 0.953], ["Si", 0.2034, 0.1245, 0.6997], ["Ba", 0.0587, 0.6769, 0.9246], ["O", 0.4133, 0.1422, 0.8024], ["Ba", 0.9447, 0.0367, 0.5811], ["Ba", 0.1944, 0.4489, 0.9255], ["Ba", 0.2737, 0.1584, 0.7607], ["N", 0.8338, 0.8302, 0.5467], ["N", 0.3492, 0.3634, 0.7956], ["O", 0.8135, 0.0042, 0.7308], ["Ba", 0.1706, 0.5584, 0.7301], ["O", 0.6124, 0.4052, 0.8074], ["N", 0.3191, 0.148, 0.963], ["Si", 0.2254, 0.098, 0.9051], ["Ba", 0.5364, 0.7949, 0.8862], ["O", 0.7096, 0.3942, 0.5565], ["O", 0.1113, 0.4285, 0.8761], ["Ba", 0.569, 0.6739, 0.5821], ["N", 0.6825, 0.5583, 0.6115], ["N", 0.567, 0.569, 0.7613], ["O", 0.5105, 0.5317, 0.9668], ["Si", 0.5029, 0.6667, 0.9539], ["Ba", 0.9988, 0.7572, 0.7097], ["Si", 0.4023, 0.4966, 0.7731], ["Ba", 0.8293, 0.2504, 0.8806], ["Ba", 0.4773, 0.4736, 0.7154], ["N", 0.7, 0.3335, 0.9601], ["O", 0.6973, 0.8511, 0.8467], ["O", 0.6254, 0.0512, 0.8477], ["O", 0.328, 0.66, 0.5597], ["O", 0.9026, 0.9776, 0.6281], ["N", 0.9022, 0.1297, 0.8344], ["Si", 0.6813, 0.0891, 0.5743], ["Ba", 0.2169, 0.6673, 0.6569], ["O", 0.3817, 0.121, 0.9093], ["O", 0.1562, 0.2291, 0.6844], ["O", 0.3046, 0.1708, 0.5586], ["O", 0.1256, 0.3702, 0.6483], ["O", 0.5378, 0.0509, 0.5583], ["Si", 0.9478, 0.0011, 0.7426], ["Ba", 0.4574, 0.1361, 0.8641], ["O", 0.9157, 0.371, 0.9243], ["O", 0.4057, 0.2987, 0.8405], ["O", 0.0386, 0.6104, 0.6189], ["O", 0.1261, 0.7997, 0.5579], ["Ba", 0.5282, 0.3854, 0.9285], ["N", 0.8115, 0.5476, 0.6795], ["Ba", 0.8224, 0.6026, 0.7757], ["O", 0.0151, 0.363, 0.693], ["Ba", 0.9239, 0.8401, 0.8565], ["O", 0.3419, 0.6237, 0.8513], ["O", 0.6911, 0.1713, 0.5999], ["O", 0.0678, 0.0416, 0.7198], ["Ba", 0.648, 0.9506, 0.6314], ["O", 0.1771, 0.0089, 0.6781], ["Ba", 0.852, 0.0084, 0.9346], ["Ba", 0.7713, 0.3643, 0.7095], ["Si", 0.2013, 0.5901, 0.8672], ["O", 0.0224, 0.9958, 0.9678], ["Si", 0.4429, 0.2989, 0.8106], ["Ba", 0.3686, 0.7953, 0.8151], ["O", 0.2199, 0.2417, 0.9086], ["N", 0.3549, 0.6682, 0.9618], ["O", 0.1573, 0.3061, 0.5574], ["O", 0.648, 0.9539, 0.8055], ["Ba", 0.5479, 0.5909, 0.8287], ["Ba", 0.7, 0.2341, 0.8081], ["Ba", 0.6456, 0.8287, 0.7645], ["Si", 0.2979, 0.3088, 0.5697], ["Ba", 0.3289, 0.8465, 0.5851], ["O", 0.123, 0.978, 0.9263], ["Ba", 0.8193, 0.3604, 0.6449], ["Ba", 0.4219, 0.0175, 0.6927], ["N", 0.6723, 0.1235, 0.6693], ["Si", 0.1664, 0.0054, 0.9564], ["O", 0.3788, 0.6259, 0.7856], ["O", 0.1675, 0.0355, 0.8775], ["O", 0.1596, 0.8568, 0.9653], ["O", 0.8368, 0.4689, 0.8516]]}, "definitions": "The barrier for holes is the channel's valence edge less the insulator's, and that for electrons is the insulator's conduction edge less the channel's. By our own rule, the glass's valence edge passes over one filled level for every 20 anions, which in oxides usually puts it 0.2 to 0.7 eV under the highest, and with nitrogen can put it further. Its conduction edge passes over up to as many empty levels that are spread over fewer than ten atoms.", "run_times": ["r²SCAN and HSE06 on the channel's crystal (4 atoms): 11 s on 16 vCPUs (Intel Xeon).", "melt, quench and vibrations of the glass with PET-MAD, 6 runs (94 atoms): 1,918 to 2,191 s each on 4 vCPUs (AMD EPYC).", "r²SCAN relaxation of the glass in the DFT code, 6 runs (94 atoms): 501 to 1,686 s each on 16 vCPUs (AMD EPYC, Intel Xeon).", "levels of the glass in the DFT code, once with HSE06 and twice with dielectric-dependent PBE0, 6 runs (94 atoms): 224 to 385 s each on 16 vCPUs (AMD EPYC, Intel Xeon).", "melt and quench of the insulator on the channel with PET-MAD, 10 runs (285 atoms): 849 to 1,461 s each on 16 vCPUs (AMD EPYC, Intel Xeon).", "r²SCAN relaxation of the stack in the DFT code, 10 runs (375 atoms): 665 to 3,105 s each on 16 vCPUs (AMD EPYC, Intel Xeon)."]}